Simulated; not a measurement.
{"formula": "PmF3", "space_group": "I4/mmm", "property": "relaxed structure and formation energy", "method": {"name": "r²SCAN", "program": "our DFT code", "known_error": "On compounds of trivalent lanthanides with 4f in the core in our tests, it missed measured volumes by 1.5% and five formation enthalpies by 0.1 eV per atom on average. Its competing phases and elements may have used any of our builds. Put on one zero, their energies agreed within 0.13 meV per atom in nine of ten, but about one magnetic run in fifty ended in another state."}, "notes": ["A learned potential took the relaxation's first steps, and DFT finished it. No distortion of lower symmetry was looked for, except any that an order of spins or orbitals brings, so the crystal may be unstable against one.", "The hull is built from a list of measured and predicted phases of these elements, in the same method. Most of those were relaxed by a learned potential and then loosely by DFT, which in a few left the potential's cell as it was.", "The density takes Pm's mass number as 145.", "A label such as F1 counts that element's sites, in the structure's order.", "The formation energy is relative to double hcp Pm and F₂ molecules.", "Pm is calculated as trivalent, with its 4f electrons held in the core, so their moment and levels are left out. Its PAW file is pslibrary's, regenerated with an added f projector that was set by agreement with VASP.", "Holding 4f in the core leaves false steps in formation energy from one lanthanide to the next. The energy above the hull mostly cancels these steps. A frozen 4f shell overstates the lanthanides' contraction. In our r²SCAN tests against measured cells, insulators' volumes were typically 2% too large with Pr or Nd and 1 to 2% too small with Dy to Tm, against 0.5% too large with Y, La or Lu.", "Promethium has no stable isotope, so this crystal is radioactive.", "The gap in r²SCAN is usually too narrow, but the 4f levels that are left out, above all Pr's and Tb's, can really lie inside a wide gap, and make the real one narrower still."], "structure": {"cell": {"a": 3.724, "c": 6.511}, "sites": [["Pm", "2a", 0, 0, 0], ["F", "2b", 0, 0, 0.5], ["F", "4d", 0, 0.5, 0.25]], "relaxed_in": "r²SCAN", "before_relaxation": {"source": "a calculated one from the Materials Project", "space_group": "I4/mmm", "cell": {"a": 3.716, "c": 6.503}, "sites": [["Pm", "2a", 0, 0, 0], ["F", "2b", 0, 0, 0.5], ["F", "4d", 0, 0.5, 0.25]]}}, "values": {"formation_energy_eV_per_atom": -4.288, "energy_above_hull_meV_per_atom": 186, "band_gap_eV": 5.81, "gap_is_direct": false, "least_direct_gap_eV": 6.32, "density_g_per_cm3": 7.43, "volume_Å3_per_atom": 11.29, "magnetic_order_without_4f_moments": "none", "dimensions_of_bonding": 3, "is_polar": false, "nearest_neighbours_Å": {"F–F": 2.47, "Pm–F": 2.47}, "neighbours": {"Pm": "12 F (8 at 2.47 and 4 at 2.63 Å) [PmF₁₂ cuboctahedron; 2 more F at 3.26 Å]", "F1": "8 F at 2.47 Å and 4 Pm at 2.63 Å", "F2": "4 Pm at 2.47 Å"}, "shortest_distances_of_other_pairs_Å": {"Pm–Pm": 3.72}, "lowest_mixture_of_other_formulas": [{"formula": "Pm4F15", "space_group": "R-3c", "share_of_atoms": 0.95, "formation_energy_eV_per_atom": -3.553, "structure_is_by_analogy": true}, {"formula": "Pm", "share_of_atoms": 0.05}], "energy_above_that_mixture_meV_per_atom": -913}, "notes_on_the_results": {"notes": ["Through its 12 F, Pm shares faces with 4 Pm, edges with 8 Pm, and corners with 4 Pm.", "The crystal lies 186 meV per atom above another structure of this formula, one built by analogy with a form of SmF₃, in space group Pnma. That structure has a formation energy of −4.474 eV per atom and 13.1 Å³ per atom, and is listed with 16 atoms in its primitive cell. On its own mesh of k-points, that structure's gap is 8.7 eV in r²SCAN.", "No moments survive from a start with parallel spins.", "The band gap is indirect, from the zone-boundary point k = (0.5, 0.5, 0) to the zone-boundary point k = (0, 0, 1). The least direct gap lies at Γ. Here k is in the reciprocal axes of the conventional cell."]}, "run_times": {"relaxation_and_ground_state": ["Our DFT code, r²SCAN single point, 2 runs (4 atoms): 3 s (200 k-points, spin-polarised) and 8 s (800 k-points) on 4 vCPUs.", "Our DFT code, r²SCAN relaxation (4 atoms, 200 k-points, 6 steps): 10 s on 4 vCPUs (Intel Xeon).", "Our DFT code, r²SCAN single point with band energies, 2 runs (4 atoms, 200 k-points): 6 s (bands at 10 k-points) and 7 s (bands at 114 k-points) on 4 vCPUs (Intel Xeon).", "Together these used 2.3 vCPU-minutes."]}}